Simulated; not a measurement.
{"material": "amorphous Y₀.₉La₀.₁O₁.₅ on 4H-SiC", "family": "amorphous insulators on GaN and silicon carbide", "design": {"channel": "4H-SiC", "host": "Y", "guest": "La", "share": 0.1, "nitrogen": 0}, "what": "one periodic stack of amorphous Y₀.₉La₀.₁O₁.₅ and 4H-SiC(0001), with two interfaces", "formula": "La4Y32C120H24O66Si120", "method": "Quenched from the melt with the learned potential PET-MAD, and partly relaxed in r²SCAN with the channel's inner planes held. The barriers use this stack's line-up, HSE06 edges for the channel, and dielectric-dependent PBE0 edges for the vibrating glass. The channel is two mirrored halves, whose backs are capped with hydrogen and face each other across a gap.", "check_against_measurements": {"summary": "Barriers for holes were compared with 18 photoemission values from three groups, mostly of simple oxides on GaN. A change of insulator within one group's values was 0.63 eV off, against 1.03 eV for predicting no change, but among the metal oxides alone it was hardly better than predicting no change. Barriers for electrons failed the same check (1.6 eV off, no better than no change), and oxynitrides, the interface's own dipole and the other properties are unchecked.", "properties": {"barrier for holes": {"bar": "missed, with an error in a change of 0.63 eV, where 0.5 was allowed and predicting no change gives 1.03", "least_change_taken_as_resolved": "0.65 eV"}}, "failed": {"barrier for electrons": "an error in a change of 1.63 eV, against a bar of 0.50 and 1.60 for predicting no change"}}, "known_limit": "Against 12 measured cases on GaN and SiC, ten of this method's conduction edges were within about 0.8 eV, as often high as low. MgO's was about 3 eV too low, and that of an oxide of Al and Ti 1.5 eV too high. So a change in the barrier for electrons between insulators was no better than predicting none.", "caveats": ["By our own rule, a cell is partly crystallised if its cations' strongest Bragg peak is over half a perfect crystal's. Glassy ones have 0.15 to 0.4 of it, and some lie between.", "The hybrid's gaps of these glasses can miss those of real films by about 2 eV either way. Silica's is 9.9 eV against a measured 8.9 (Afanas'ev and Stesmans, 2000), and MgO's barriers on GaN are 2.3 eV for holes and 0.1 for electrons, against a measured 1.2 and 2.8 (Supardan and colleagues, 2019)."], "caution": "Some of these results are doubtful; see the notes after them.", "quench_ps": 13.8, "partly_crystallised": false, "strongest_bragg_peak_of_the_cations": 0.391, "barriers_ev": {"electrons": -0.377, "holes": 2.803}, "r2scan_gap_at_one_k_point_ev": 1.503, "largest_force_left_ev_angstrom": 0.368, "structure_from_learned_potential": {"lattice_angstrom": [[9.228, 5.328, 0.0], [-9.228, 5.328, 0.0], [0.0, 0.0, 47.22]], "sites_fractional": [["Si", 0.0079, 0.5025, 0.5815], ["Si", 0.1626, 0.8317, 0.5807], ["Si", 0.0007, 0.0027, 0.5809], ["Si", 0.1647, 0.3325, 0.5806], ["Si", 0.3381, 0.6757, 0.5801], ["Si", 0.3335, 0.1697, 0.5811], ["Si", 0.5002, 0.5037, 0.5802], ["Si", 0.664, 0.8406, 0.5806], ["Si", 0.5003, 0.01, 0.5801], ["Si", 0.6755, 0.3417, 0.5811], ["Si", 0.8301, 0.6756, 0.5789], ["Si", 0.8305, 0.1686, 0.581], ["C", 0.1691, 0.6696, 0.5671], ["C", 0.3292, 0.0016, 0.5675], ["C", 0.1676, 0.1688, 0.5673], ["C", 0.3321, 0.5026, 0.5679], ["C", 0.5005, 0.8414, 0.5665], ["C", 0.5026, 0.3364, 0.568], ["C", 0.6625, 0.6713, 0.5665], ["C", 0.8342, 0.0029, 0.5675], ["C", 0.6683, 0.1731, 0.5668], ["C", 0.8404, 0.5088, 0.5679], ["C", 0.0002, 0.8376, 0.5667], ["C", 0.9998, 0.3343, 0.5673], ["Si", 0.1669, 0.6671, 0.5272], ["Si", 0.3323, 0.0001, 0.5274], ["Si", 0.1667, 0.1668, 0.5272], ["Si", 0.3329, 0.5003, 0.5274], ["Si", 0.5001, 0.8348, 0.527], ["Si", 0.5004, 0.3335, 0.5275], ["Si", 0.6657, 0.6674, 0.5268], ["Si", 0.8335, 0.0004, 0.5274], ["Si", 0.667, 0.1678, 0.5272], ["Si", 0.8349, 0.5013, 0.5275], ["Si", 0.0003, 0.8343, 0.527], ["Si", 0.9998, 0.3335, 0.5273], ["C", 0.1667, 0.5, 0.5138], ["C", 0.3333, 0.8333, 0.5138], ["C", 0.1667, 1.0, 0.5138], ["C", 0.3333, 0.3333, 0.5138], ["C", 0.5, 0.6667, 0.5138], ["C", 0.5, 0.1667, 0.5138], ["C", 0.6667, 0.5, 0.5138], ["C", 0.8333, 0.8333, 0.5138], ["C", 0.6667, 1.0, 0.5138], ["C", 0.8333, 0.3333, 0.5138], ["C", 0.0, 0.6667, 0.5138], ["C", 0.0, 0.1667, 0.5138], ["Si", 0.1667, 0.5, 0.4737], ["Si", 0.3333, 0.8333, 0.4737], ["Si", 0.1667, 1.0, 0.4737], ["Si", 0.3333, 0.3333, 0.4737], ["Si", 0.5, 0.6667, 0.4737], ["Si", 0.5, 0.1667, 0.4737], ["Si", 0.6667, 0.5, 0.4737], ["Si", 0.8333, 0.8333, 0.4737], ["Si", 0.6667, 1.0, 0.4737], ["Si", 0.8333, 0.3333, 0.4737], ["Si", 0.0, 0.6667, 0.4737], ["Si", 0.0, 0.1667, 0.4737], ["C", 0.1667, 0.6667, 0.4604], ["C", 0.3333, 0.0, 0.4604], ["C", 0.1667, 0.1667, 0.4604], ["C", 0.3333, 0.5, 0.4604], ["C", 0.5, 0.8333, 0.4604], ["C", 0.5, 0.3333, 0.4604], ["C", 0.6667, 0.6667, 0.4604], ["C", 0.8333, 0.0, 0.4604], ["C", 0.6667, 0.1667, 0.4604], ["C", 0.8333, 0.5, 0.4604], ["C", 0.0, 0.8333, 0.4604], ["C", 0.0, 0.3333, 0.4604], ["Si", 0.1667, 0.6667, 0.4204], ["Si", 0.3333, 0.0, 0.4204], ["Si", 0.1667, 0.1667, 0.4204], ["Si", 0.3333, 0.5, 0.4204], ["Si", 0.5, 0.8333, 0.4204], ["Si", 0.5, 0.3333, 0.4204], ["Si", 0.6667, 0.6667, 0.4204], ["Si", 0.8333, 0.0, 0.4204], ["Si", 0.6667, 0.1667, 0.4204], ["Si", 0.8333, 0.5, 0.4204], ["Si", 0.0, 0.8333, 0.4204], ["Si", 0.0, 0.3333, 0.4204], ["C", 1.0, 0.5, 0.4072], ["C", 0.1667, 0.8333, 0.4072], ["C", 0.0, 0.0, 0.4072], ["C", 0.1667, 0.3333, 0.4072], ["C", 0.3333, 0.6667, 0.4072], ["C", 0.3333, 0.1667, 0.4072], ["C", 0.5, 0.5, 0.4072], ["C", 0.6667, 0.8333, 0.4072], ["C", 0.5, 1.0, 0.4072], ["C", 0.6667, 0.3333, 0.4072], ["C", 0.8333, 0.6667, 0.4072], ["C", 0.8333, 0.1667, 0.4072], ["Si", 1.0, 0.5, 0.3671], ["Si", 0.1667, 0.8333, 0.3671], ["Si", 0.0, 0.0, 0.3671], ["Si", 0.1667, 0.3333, 0.3671], ["Si", 0.3333, 0.6667, 0.3671], ["Si", 0.3333, 0.1667, 0.3671], ["Si", 0.5, 0.5, 0.3671], ["Si", 0.6667, 0.8333, 0.3671], ["Si", 0.5, 1.0, 0.3671], ["Si", 0.6667, 0.3333, 0.3671], ["Si", 0.8333, 0.6667, 0.3671], ["Si", 0.8333, 0.1667, 0.3671], ["C", 0.1667, 0.6667, 0.3537], ["C", 0.3333, 0.0, 0.3537], ["C", 0.1667, 0.1667, 0.3537], ["C", 0.3333, 0.5, 0.3537], ["C", 0.5, 0.8333, 0.3537], ["C", 0.5, 0.3333, 0.3537], ["C", 0.6667, 0.6667, 0.3537], ["C", 0.8333, 0.0, 0.3537], ["C", 0.6667, 0.1667, 0.3537], ["C", 0.8333, 0.5, 0.3537], ["C", 0.0, 0.8333, 0.3537], ["C", 0.0, 0.3333, 0.3537], ["H", 0.1667, 0.6667, 0.331], ["H", 0.3333, 0.0, 0.331], ["H", 0.1667, 0.1667, 0.331], ["H", 0.3333, 0.5, 0.331], ["H", 0.5, 0.8333, 0.331], ["H", 0.5, 0.3333, 0.331], ["H", 0.6667, 0.6667, 0.331], ["H", 0.8333, 0.0, 0.331], ["H", 0.6667, 0.1667, 0.331], ["H", 0.8333, 0.5, 0.331], ["H", 0.0, 0.8333, 0.331], ["H", 0.0, 0.3333, 0.331], ["Si", 0.9986, 0.4951, 0.9985], ["Si", 0.1663, 0.8316, 0.0079], ["Si", 0.9966, 0.0017, 0.0024], ["Si", 0.1617, 0.3286, 0.9999], ["Si", 0.3357, 0.6656, 0.9976], ["Si", 0.3241, 0.1593, 0.0], ["Si", 0.4947, 0.4943, 0.9974], ["Si", 0.6656, 0.8354, 0.9981], ["Si", 0.4981, 0.9991, 0.9989], ["Si", 0.6643, 0.3332, 0.9996], ["Si", 0.8355, 0.668, 0.999], ["Si", 0.8315, 0.1696, 0.9997], ["C", 0.1669, 0.6636, 0.0123], ["C", 0.333, 0.9986, 0.0144], ["C", 0.1642, 0.1654, 0.0146], ["C", 0.3312, 0.4987, 0.0123], ["C", 0.4984, 0.8321, 0.0125], ["C", 0.4946, 0.3289, 0.0126], ["C", 0.6652, 0.6656, 0.0111], ["C", 0.829, 0.9998, 0.0138], ["C", 0.6629, 0.166, 0.013], ["C", 0.8338, 0.5003, 0.0127], ["C", 0.9994, 0.8334, 0.0144], ["C", 0.9987, 0.3331, 0.0139], ["Si", 0.167, 0.6651, 0.0535], ["Si", 0.3344, 0.0008, 0.0543], ["Si", 0.1667, 0.1674, 0.0538], ["Si", 0.3336, 0.5001, 0.0525], ["Si", 0.5002, 0.8329, 0.0526], ["Si", 0.499, 0.333, 0.0527], ["Si", 0.6658, 0.666, 0.0521], ["Si", 0.8319, 0.0001, 0.0533], ["Si", 0.6661, 0.1665, 0.0529], ["Si", 0.833, 0.4995, 0.0527], ["Si", 0.9993, 0.8331, 0.0545], ["Si", 0.9994, 0.3332, 0.0532], ["C", 0.1667, 0.5, 0.0665], ["C", 0.3333, 0.8333, 0.0665], ["C", 0.1667, 1.0, 0.0665], ["C", 0.3333, 0.3333, 0.0665], ["C", 0.5, 0.6667, 0.0665], ["C", 0.5, 0.1667, 0.0665], ["C", 0.6667, 0.5, 0.0665], ["C", 0.8333, 0.8333, 0.0665], ["C", 0.6667, 1.0, 0.0665], ["C", 0.8333, 0.3333, 0.0665], ["C", 0.0, 0.6667, 0.0665], ["C", 0.0, 0.1667, 0.0665], ["Si", 0.1667, 0.5, 0.1066], ["Si", 0.3333, 0.8333, 0.1066], ["Si", 0.1667, 1.0, 0.1066], ["Si", 0.3333, 0.3333, 0.1066], ["Si", 0.5, 0.6667, 0.1066], ["Si", 0.5, 0.1667, 0.1066], ["Si", 0.6667, 0.5, 0.1066], ["Si", 0.8333, 0.8333, 0.1066], ["Si", 0.6667, 1.0, 0.1066], ["Si", 0.8333, 0.3333, 0.1066], ["Si", 0.0, 0.6667, 0.1066], ["Si", 0.0, 0.1667, 0.1066], ["C", 0.1667, 0.6667, 0.12], ["C", 0.3333, 0.0, 0.12], ["C", 0.1667, 0.1667, 0.12], ["C", 0.3333, 0.5, 0.12], ["C", 0.5, 0.8333, 0.12], ["C", 0.5, 0.3333, 0.12], ["C", 0.6667, 0.6667, 0.12], ["C", 0.8333, 0.0, 0.12], ["C", 0.6667, 0.1667, 0.12], ["C", 0.8333, 0.5, 0.12], ["C", 0.0, 0.8333, 0.12], ["C", 0.0, 0.3333, 0.12], ["Si", 0.1667, 0.6667, 0.16], ["Si", 0.3333, 0.0, 0.16], ["Si", 0.1667, 0.1667, 0.16], ["Si", 0.3333, 0.5, 0.16], ["Si", 0.5, 0.8333, 0.16], ["Si", 0.5, 0.3333, 0.16], ["Si", 0.6667, 0.6667, 0.16], ["Si", 0.8333, 0.0, 0.16], ["Si", 0.6667, 0.1667, 0.16], ["Si", 0.8333, 0.5, 0.16], ["Si", 0.0, 0.8333, 0.16], ["Si", 0.0, 0.3333, 0.16], ["C", 1.0, 0.5, 0.1732], ["C", 0.1667, 0.8333, 0.1732], ["C", 0.0, 0.0, 0.1732], ["C", 0.1667, 0.3333, 0.1732], ["C", 0.3333, 0.6667, 0.1732], ["C", 0.3333, 0.1667, 0.1732], ["C", 0.5, 0.5, 0.1732], ["C", 0.6667, 0.8333, 0.1732], ["C", 0.5, 1.0, 0.1732], ["C", 0.6667, 0.3333, 0.1732], ["C", 0.8333, 0.6667, 0.1732], ["C", 0.8333, 0.1667, 0.1732], ["Si", 1.0, 0.5, 0.2133], ["Si", 0.1667, 0.8333, 0.2133], ["Si", 0.0, 0.0, 0.2133], ["Si", 0.1667, 0.3333, 0.2133], ["Si", 0.3333, 0.6667, 0.2133], ["Si", 0.3333, 0.1667, 0.2133], ["Si", 0.5, 0.5, 0.2133], ["Si", 0.6667, 0.8333, 0.2133], ["Si", 0.5, 1.0, 0.2133], ["Si", 0.6667, 0.3333, 0.2133], ["Si", 0.8333, 0.6667, 0.2133], ["Si", 0.8333, 0.1667, 0.2133], ["C", 0.1667, 0.6667, 0.2266], ["C", 0.3333, 0.0, 0.2266], ["C", 0.1667, 0.1667, 0.2266], ["C", 0.3333, 0.5, 0.2266], ["C", 0.5, 0.8333, 0.2266], ["C", 0.5, 0.3333, 0.2266], ["C", 0.6667, 0.6667, 0.2266], ["C", 0.8333, 0.0, 0.2266], ["C", 0.6667, 0.1667, 0.2266], ["C", 0.8333, 0.5, 0.2266], ["C", 0.0, 0.8333, 0.2266], ["C", 0.0, 0.3333, 0.2266], ["H", 0.1667, 0.6667, 0.2493], ["H", 0.3333, 0.0, 0.2493], ["H", 0.1667, 0.1667, 0.2493], ["H", 0.3333, 0.5, 0.2493], ["H", 0.5, 0.8333, 0.2493], ["H", 0.5, 0.3333, 0.2493], ["H", 0.6667, 0.6667, 0.2493], ["H", 0.8333, 0.0, 0.2493], ["H", 0.6667, 0.1667, 0.2493], ["H", 0.8333, 0.5, 0.2493], ["H", 0.0, 0.8333, 0.2493], ["H", 0.0, 0.3333, 0.2493], ["Y", 0.4647, 0.8753, 0.645], ["O", 0.9913, 0.385, 0.7574], ["Y", 0.2876, 0.3077, 0.6985], ["O", 0.0051, 0.9999, 0.911], ["O", 0.0148, 0.798, 0.671], ["O", 0.2974, 0.5059, 0.8303], ["Y", 0.4638, 0.6993, 0.7072], ["O", 0.0313, 0.7052, 0.917], ["O", 0.8197, 0.6932, 0.6133], ["O", 0.2842, 0.0157, 0.7918], ["Y", 0.6417, 0.6861, 0.6445], ["Y", 0.5355, 0.2923, 0.7679], ["O", 0.6659, 0.8515, 0.9634], ["O", 0.834, 0.1771, 0.9659], ["La", 0.2161, 0.449, 0.9289], ["Y", 0.2357, 0.5092, 0.645], ["O", 0.383, 0.8635, 0.7235], ["O", 0.4188, 0.5087, 0.6705], ["O", 0.0945, 0.0933, 0.6784], ["Y", 0.0991, 0.9127, 0.941], ["O", 0.6605, 0.8544, 0.8444], ["Y", 0.4385, 0.7318, 0.8485], ["O", 0.6671, 0.3464, 0.9653], ["Y", 0.7128, 0.479, 0.7039], ["O", 0.3484, 0.982, 0.6722], ["O", 0.0702, 0.3409, 0.674], ["La", 0.2658, 0.5159, 0.7698], ["O", 0.1543, 0.2373, 0.787], ["O", 0.475, 0.4748, 0.7804], ["O", 0.0079, 0.4958, 0.9643], ["Y", 0.6753, 0.6702, 0.7658], ["O", 0.9677, 0.5628, 0.7096], ["O", 0.6203, 0.1717, 0.859], ["O", 0.9906, 0.9921, 0.9686], ["O", 0.1568, 0.3217, 0.6157], ["O", 0.3825, 0.8596, 0.8217], ["O", 0.7271, 0.2712, 0.7038], ["Y", 0.1815, 0.7822, 0.6979], ["O", 0.5385, 0.2953, 0.8124], ["O", 0.0281, 0.5065, 0.6164], ["Y", 0.8565, 0.0323, 0.9389], ["O", 0.2745, 0.0049, 0.9089], ["O", 0.1417, 0.8157, 0.6155], ["O", 0.0491, 0.3091, 0.8857], ["O", 0.3569, 0.7356, 0.8925], ["O", 0.3339, 0.1732, 0.6164], ["Y", 0.4152, 0.0769, 0.8338], ["O", 0.7083, 0.7007, 0.7193], ["O", 0.3869, 0.2616, 0.856], ["O", 0.0653, 0.6237, 0.8486], ["O", 0.4974, 0.0256, 0.614], ["Y", 0.4933, 0.1084, 0.7096], ["O", 0.0668, 0.8491, 0.732], ["Y", 0.1847, 0.7924, 0.8845], ["Y", 0.9259, 0.8971, 0.706], ["O", 0.5002, 0.7356, 0.7599], ["O", 0.1503, 0.3129, 0.966], ["O", 0.5013, 0.505, 0.6152], ["La", 0.6512, 0.3907, 0.8614], ["Y", 0.97, 0.6198, 0.7562], ["Y", 0.4697, 0.2961, 0.9381], ["Y", 0.5232, 0.3402, 0.641], ["O", 0.564, 0.1113, 0.7566], ["Y", 0.4933, 0.8543, 0.9345], ["Y", 0.1979, 0.1321, 0.8856], ["Y", 0.1764, 0.9905, 0.6447], ["O", 0.3029, 0.1279, 0.9662], ["O", 0.6507, 0.8438, 0.615], ["O", 0.1878, 0.9463, 0.8511], ["O", 0.7222, 0.5423, 0.6612], ["Y", 0.9319, 0.1873, 0.7793], ["O", 0.684, 0.984, 0.9085], ["O", 0.2916, 0.6901, 0.6743], ["O", 0.7242, 0.4908, 0.7524], ["O", 0.3157, 0.3212, 0.9121], ["O", 0.6137, 0.839, 0.674], ["O", 0.6944, 0.3611, 0.6155], ["O", 0.481, 0.9936, 0.9649], ["Y", 0.9545, 0.355, 0.7106], ["O", 0.8672, 0.6883, 0.9651], ["O", 0.6666, 0.4086, 0.9069], ["O", 0.8275, 0.1657, 0.6152], ["Y", 0.1184, 0.7905, 0.8148], ["O", 0.1809, 0.6932, 0.7772], ["Y", 0.4159, 0.8902, 0.7702], ["Y", 0.0743, 0.4218, 0.8475], ["Y", 0.8514, 0.5175, 0.9384], ["O", 0.3381, 0.6661, 0.9628], ["O", 0.2798, 0.4757, 0.7241], ["Y", 0.1491, 0.0455, 0.7609], ["O", 0.4803, 0.475, 0.9633], ["O", 0.3408, 0.1894, 0.736], ["O", 0.4898, 0.299, 0.6881], ["O", 0.0112, 0.0087, 0.616], ["O", 0.3487, 0.688, 0.615], ["O", 0.9454, 0.0424, 0.744], ["La", 0.7742, 0.072, 0.8646], ["Y", 0.9294, 0.6163, 0.6382], ["O", 0.9225, 0.7435, 0.7876], ["Y", 0.9771, 0.1608, 0.6423], ["Y", 0.3467, 0.3393, 0.8164], ["O", 0.915, 0.2407, 0.8229]]}, "structure_after_r2scan": {"lattice_angstrom": [[9.228, 5.328, 0.0], [-9.228, 5.328, 0.0], [0.0, 0.0, 47.22]], "sites_fractional": [["Si", 0.0085, 0.4981, 0.5809], ["Si", 0.1628, 0.8277, 0.58], ["Si", 0.0022, 0.9989, 0.5807], ["Si", 0.1646, 0.329, 0.5798], ["Si", 0.3377, 0.6722, 0.58], ["Si", 0.3341, 0.1671, 0.5809], ["Si", 0.4998, 0.5004, 0.58], ["Si", 0.6648, 0.8367, 0.5804], ["Si", 0.4998, 0.0058, 0.5803], ["Si", 0.6753, 0.3383, 0.5807], ["Si", 0.8313, 0.6719, 0.5786], ["Si", 0.8314, 0.1653, 0.5812], ["C", 0.1696, 0.6664, 0.5668], ["C", 0.3298, 0.999, 0.5675], ["C", 0.1682, 0.1659, 0.5671], ["C", 0.3324, 0.5, 0.5678], ["C", 0.5012, 0.8384, 0.5667], ["C", 0.5027, 0.334, 0.5679], ["C", 0.6633, 0.6681, 0.5666], ["C", 0.8349, 0.9998, 0.5677], ["C", 0.6684, 0.1694, 0.5671], ["C", 0.8405, 0.5055, 0.5677], ["C", 0.0004, 0.8342, 0.5664], ["C", 0.9994, 0.3303, 0.5669], ["Si", 0.1671, 0.6666, 0.527], ["Si", 0.3323, 0.9997, 0.5273], ["Si", 0.1668, 0.1661, 0.5271], ["Si", 0.3329, 0.4999, 0.5273], ["Si", 0.5002, 0.8344, 0.527], ["Si", 0.5004, 0.3331, 0.5274], ["Si", 0.6657, 0.667, 0.5268], ["Si", 0.8336, 0.9999, 0.5275], ["Si", 0.6671, 0.1671, 0.5273], ["Si", 0.8351, 0.5009, 0.5274], ["Si", 0.0003, 0.8338, 0.5268], ["Si", 0.9995, 0.3326, 0.5271], ["C", 0.1667, 0.5, 0.5138], ["C", 0.3333, 0.8333, 0.5138], ["C", 0.1667, 1.0, 0.5138], ["C", 0.3333, 0.3333, 0.5138], ["C", 0.5, 0.6667, 0.5138], ["C", 0.5, 0.1667, 0.5138], ["C", 0.6667, 0.5, 0.5138], ["C", 0.8333, 0.8333, 0.5138], ["C", 0.6667, 1.0, 0.5138], ["C", 0.8333, 0.3333, 0.5138], ["C", 0.0, 0.6667, 0.5138], ["C", 0.0, 0.1667, 0.5138], ["Si", 0.1667, 0.5, 0.4737], ["Si", 0.3333, 0.8333, 0.4737], ["Si", 0.1667, 1.0, 0.4737], ["Si", 0.3333, 0.3333, 0.4737], ["Si", 0.5, 0.6667, 0.4737], ["Si", 0.5, 0.1667, 0.4737], ["Si", 0.6667, 0.5, 0.4737], ["Si", 0.8333, 0.8333, 0.4737], ["Si", 0.6667, 1.0, 0.4737], ["Si", 0.8333, 0.3333, 0.4737], ["Si", 0.0, 0.6667, 0.4737], ["Si", 0.0, 0.1667, 0.4737], ["C", 0.1667, 0.6667, 0.4604], ["C", 0.3333, 0.0, 0.4604], ["C", 0.1667, 0.1667, 0.4604], ["C", 0.3333, 0.5, 0.4604], ["C", 0.5, 0.8333, 0.4604], ["C", 0.5, 0.3333, 0.4604], ["C", 0.6667, 0.6667, 0.4604], ["C", 0.8333, 0.0, 0.4604], ["C", 0.6667, 0.1667, 0.4604], ["C", 0.8333, 0.5, 0.4604], ["C", 0.0, 0.8333, 0.4604], ["C", 0.0, 0.3333, 0.4604], ["Si", 0.1667, 0.6667, 0.4204], ["Si", 0.3333, 0.0, 0.4204], ["Si", 0.1667, 0.1667, 0.4204], ["Si", 0.3333, 0.5, 0.4204], ["Si", 0.5, 0.8333, 0.4204], ["Si", 0.5, 0.3333, 0.4204], ["Si", 0.6667, 0.6667, 0.4204], ["Si", 0.8333, 0.0, 0.4204], ["Si", 0.6667, 0.1667, 0.4204], ["Si", 0.8333, 0.5, 0.4204], ["Si", 0.0, 0.8333, 0.4204], ["Si", 0.0, 0.3333, 0.4204], ["C", 1.0, 0.5, 0.4072], ["C", 0.1667, 0.8333, 0.4072], ["C", 0.0, 0.0, 0.4072], ["C", 0.1667, 0.3333, 0.4072], ["C", 0.3333, 0.6667, 0.4072], ["C", 0.3333, 0.1667, 0.4072], ["C", 0.5, 0.5, 0.4072], ["C", 0.6667, 0.8333, 0.4072], ["C", 0.5, 1.0, 0.4072], ["C", 0.6667, 0.3333, 0.4072], ["C", 0.8333, 0.6667, 0.4072], ["C", 0.8333, 0.1667, 0.4072], ["Si", 1.0, 0.5, 0.3671], ["Si", 0.1667, 0.8333, 0.3671], ["Si", 0.0, 0.0, 0.3671], ["Si", 0.1667, 0.3333, 0.3671], ["Si", 0.3333, 0.6667, 0.3671], ["Si", 0.3333, 0.1667, 0.3671], ["Si", 0.5, 0.5, 0.3671], ["Si", 0.6667, 0.8333, 0.3671], ["Si", 0.5, 1.0, 0.3671], ["Si", 0.6667, 0.3333, 0.3671], ["Si", 0.8333, 0.6667, 0.3671], ["Si", 0.8333, 0.1667, 0.3671], ["C", 0.1667, 0.6667, 0.3537], ["C", 0.3333, 0.0, 0.3537], ["C", 0.1667, 0.1667, 0.3537], ["C", 0.3333, 0.5, 0.3537], ["C", 0.5, 0.8333, 0.3537], ["C", 0.5, 0.3333, 0.3537], ["C", 0.6667, 0.6667, 0.3537], ["C", 0.8333, 0.0, 0.3537], ["C", 0.6667, 0.1667, 0.3537], ["C", 0.8333, 0.5, 0.3537], ["C", 0.0, 0.8333, 0.3537], ["C", 0.0, 0.3333, 0.3537], ["H", 0.1667, 0.6667, 0.331], ["H", 0.3333, 0.0, 0.331], ["H", 0.1667, 0.1667, 0.331], ["H", 0.3333, 0.5, 0.331], ["H", 0.5, 0.8333, 0.331], ["H", 0.5, 0.3333, 0.331], ["H", 0.6667, 0.6667, 0.331], ["H", 0.8333, 0.0, 0.331], ["H", 0.6667, 0.1667, 0.331], ["H", 0.8333, 0.5, 0.331], ["H", 0.0, 0.8333, 0.331], ["H", 0.0, 0.3333, 0.331], ["Si", 0.9983, 0.4956, 0.9991], ["Si", 0.1672, 0.8318, 0.0092], ["Si", 0.9977, 0.0015, 0.0023], ["Si", 0.1606, 0.329, 0.9997], ["Si", 0.3371, 0.6678, 0.9979], ["Si", 0.3227, 0.1598, 0.0004], ["Si", 0.4962, 0.495, 0.9978], ["Si", 0.6669, 0.836, 0.9979], ["Si", 0.5001, 0.0029, 0.9988], ["Si", 0.6635, 0.3329, 0.0002], ["Si", 0.8358, 0.6672, 0.999], ["Si", 0.8319, 0.17, 0.9995], ["C", 0.1675, 0.6642, 0.0125], ["C", 0.3339, 0.9993, 0.0143], ["C", 0.1636, 0.1663, 0.0145], ["C", 0.3313, 0.4992, 0.012], ["C", 0.5, 0.835, 0.012], ["C", 0.4942, 0.329, 0.0127], ["C", 0.6662, 0.6664, 0.0109], ["C", 0.8303, 0.0003, 0.0135], ["C", 0.6642, 0.1669, 0.0132], ["C", 0.8328, 0.5, 0.013], ["C", 0.9997, 0.833, 0.0144], ["C", 0.9985, 0.333, 0.0138], ["Si", 0.1671, 0.6652, 0.0539], ["Si", 0.3347, 0.0008, 0.0544], ["Si", 0.1663, 0.1677, 0.0537], ["Si", 0.3334, 0.4999, 0.0524], ["Si", 0.5008, 0.8337, 0.0525], ["Si", 0.4985, 0.3328, 0.0528], ["Si", 0.6659, 0.666, 0.0521], ["Si", 0.8322, 0.0005, 0.0531], ["Si", 0.6665, 0.1664, 0.0529], ["Si", 0.8327, 0.4993, 0.0529], ["Si", 0.9992, 0.8331, 0.0546], ["Si", 0.9992, 0.3328, 0.0531], ["C", 0.1667, 0.5, 0.0665], ["C", 0.3333, 0.8333, 0.0665], ["C", 0.1667, 1.0, 0.0665], ["C", 0.3333, 0.3333, 0.0665], ["C", 0.5, 0.6667, 0.0665], ["C", 0.5, 0.1667, 0.0665], ["C", 0.6667, 0.5, 0.0665], ["C", 0.8333, 0.8333, 0.0665], ["C", 0.6667, 1.0, 0.0665], ["C", 0.8333, 0.3333, 0.0665], ["C", 0.0, 0.6667, 0.0665], ["C", 0.0, 0.1667, 0.0665], ["Si", 0.1667, 0.5, 0.1066], ["Si", 0.3333, 0.8333, 0.1066], ["Si", 0.1667, 1.0, 0.1066], ["Si", 0.3333, 0.3333, 0.1066], ["Si", 0.5, 0.6667, 0.1066], ["Si", 0.5, 0.1667, 0.1066], ["Si", 0.6667, 0.5, 0.1066], ["Si", 0.8333, 0.8333, 0.1066], ["Si", 0.6667, 1.0, 0.1066], ["Si", 0.8333, 0.3333, 0.1066], ["Si", 0.0, 0.6667, 0.1066], ["Si", 0.0, 0.1667, 0.1066], ["C", 0.1667, 0.6667, 0.12], ["C", 0.3333, 0.0, 0.12], ["C", 0.1667, 0.1667, 0.12], ["C", 0.3333, 0.5, 0.12], ["C", 0.5, 0.8333, 0.12], ["C", 0.5, 0.3333, 0.12], ["C", 0.6667, 0.6667, 0.12], ["C", 0.8333, 0.0, 0.12], ["C", 0.6667, 0.1667, 0.12], ["C", 0.8333, 0.5, 0.12], ["C", 0.0, 0.8333, 0.12], ["C", 0.0, 0.3333, 0.12], ["Si", 0.1667, 0.6667, 0.16], ["Si", 0.3333, 0.0, 0.16], ["Si", 0.1667, 0.1667, 0.16], ["Si", 0.3333, 0.5, 0.16], ["Si", 0.5, 0.8333, 0.16], ["Si", 0.5, 0.3333, 0.16], ["Si", 0.6667, 0.6667, 0.16], ["Si", 0.8333, 0.0, 0.16], ["Si", 0.6667, 0.1667, 0.16], ["Si", 0.8333, 0.5, 0.16], ["Si", 0.0, 0.8333, 0.16], ["Si", 0.0, 0.3333, 0.16], ["C", 1.0, 0.5, 0.1732], ["C", 0.1667, 0.8333, 0.1732], ["C", 0.0, 0.0, 0.1732], ["C", 0.1667, 0.3333, 0.1732], ["C", 0.3333, 0.6667, 0.1732], ["C", 0.3333, 0.1667, 0.1732], ["C", 0.5, 0.5, 0.1732], ["C", 0.6667, 0.8333, 0.1732], ["C", 0.5, 1.0, 0.1732], ["C", 0.6667, 0.3333, 0.1732], ["C", 0.8333, 0.6667, 0.1732], ["C", 0.8333, 0.1667, 0.1732], ["Si", 1.0, 0.5, 0.2133], ["Si", 0.1667, 0.8333, 0.2133], ["Si", 0.0, 0.0, 0.2133], ["Si", 0.1667, 0.3333, 0.2133], ["Si", 0.3333, 0.6667, 0.2133], ["Si", 0.3333, 0.1667, 0.2133], ["Si", 0.5, 0.5, 0.2133], ["Si", 0.6667, 0.8333, 0.2133], ["Si", 0.5, 1.0, 0.2133], ["Si", 0.6667, 0.3333, 0.2133], ["Si", 0.8333, 0.6667, 0.2133], ["Si", 0.8333, 0.1667, 0.2133], ["C", 0.1667, 0.6667, 0.2266], ["C", 0.3333, 0.0, 0.2266], ["C", 0.1667, 0.1667, 0.2266], ["C", 0.3333, 0.5, 0.2266], ["C", 0.5, 0.8333, 0.2266], ["C", 0.5, 0.3333, 0.2266], ["C", 0.6667, 0.6667, 0.2266], ["C", 0.8333, 0.0, 0.2266], ["C", 0.6667, 0.1667, 0.2266], ["C", 0.8333, 0.5, 0.2266], ["C", 0.0, 0.8333, 0.2266], ["C", 0.0, 0.3333, 0.2266], ["H", 0.1667, 0.6667, 0.2493], ["H", 0.3333, 0.0, 0.2493], ["H", 0.1667, 0.1667, 0.2493], ["H", 0.3333, 0.5, 0.2493], ["H", 0.5, 0.8333, 0.2493], ["H", 0.5, 0.3333, 0.2493], ["H", 0.6667, 0.6667, 0.2493], ["H", 0.8333, 0.0, 0.2493], ["H", 0.6667, 0.1667, 0.2493], ["H", 0.8333, 0.5, 0.2493], ["H", 0.0, 0.8333, 0.2493], ["H", 0.0, 0.3333, 0.2493], ["Y", 0.4829, 0.8676, 0.644], ["O", 0.0107, 0.3632, 0.7554], ["Y", 0.2996, 0.2902, 0.6984], ["O", 0.0077, 0.9817, 0.9113], ["O", 0.0278, 0.7851, 0.6706], ["O", 0.3088, 0.4802, 0.8288], ["Y", 0.4809, 0.6867, 0.7072], ["O", 0.0177, 0.6881, 0.9151], ["O", 0.8235, 0.6866, 0.6132], ["O", 0.2912, 0.9798, 0.7915], ["Y", 0.6553, 0.6781, 0.6437], ["Y", 0.5544, 0.273, 0.7676], ["O", 0.669, 0.8533, 0.963], ["O", 0.8309, 0.174, 0.9656], ["La", 0.3047, 0.4566, 0.9343], ["Y", 0.2593, 0.4982, 0.6443], ["O", 0.3936, 0.8439, 0.7235], ["O", 0.4331, 0.487, 0.6697], ["O", 0.1058, 0.0788, 0.6786], ["Y", 0.0871, 0.8896, 0.9412], ["O", 0.6586, 0.8124, 0.8455], ["Y", 0.4362, 0.701, 0.8497], ["O", 0.6611, 0.3392, 0.9658], ["Y", 0.7264, 0.4622, 0.7032], ["O", 0.3581, 0.9667, 0.6721], ["O", 0.0909, 0.3312, 0.6738], ["La", 0.2859, 0.4964, 0.7695], ["O", 0.1706, 0.2144, 0.7864], ["O", 0.4937, 0.4538, 0.7805], ["O", 0.0064, 0.4998, 0.9652], ["Y", 0.6931, 0.6493, 0.7656], ["O", 0.9817, 0.5448, 0.7082], ["O", 0.6263, 0.1337, 0.8576], ["O", 0.9922, 0.9865, 0.9684], ["O", 0.1574, 0.3151, 0.6148], ["O", 0.3953, 0.8326, 0.8211], ["O", 0.739, 0.2522, 0.7028], ["Y", 0.1973, 0.7657, 0.6962], ["O", 0.5464, 0.2645, 0.8119], ["O", 0.0284, 0.4975, 0.6155], ["Y", 0.8669, 0.0361, 0.9391], ["O", 0.2872, 0.98, 0.9124], ["O", 0.1404, 0.8072, 0.6147], ["O", 0.0672, 0.2347, 0.8757], ["O", 0.3692, 0.7175, 0.8944], ["O", 0.3362, 0.1698, 0.6164], ["Y", 0.4217, 0.0462, 0.8334], ["O", 0.726, 0.6795, 0.7196], ["O", 0.39, 0.227, 0.8553], ["O", 0.0979, 0.5966, 0.8495], ["O", 0.4941, 0.0159, 0.6144], ["Y", 0.5036, 0.0904, 0.7093], ["O", 0.0828, 0.8275, 0.7312], ["Y", 0.1894, 0.7666, 0.8865], ["Y", 0.9404, 0.8774, 0.7052], ["O", 0.518, 0.7177, 0.7592], ["O", 0.1505, 0.3146, 0.9654], ["O", 0.4989, 0.5004, 0.6153], ["La", 0.6499, 0.3502, 0.8628], ["Y", 0.9895, 0.6027, 0.7549], ["Y", 0.4723, 0.2104, 0.9371], ["Y", 0.5251, 0.3342, 0.6412], ["O", 0.5779, 0.0895, 0.7562], ["Y", 0.5016, 0.8606, 0.9344], ["Y", 0.2003, 0.1175, 0.8858], ["Y", 0.1866, 0.9804, 0.644], ["O", 0.297, 0.123, 0.9669], ["O", 0.6515, 0.8353, 0.6152], ["O", 0.198, 0.9136, 0.8519], ["O", 0.7316, 0.5331, 0.6614], ["Y", 0.9476, 0.1647, 0.7771], ["O", 0.6946, 0.9809, 0.9082], ["O", 0.3164, 0.6785, 0.674], ["O", 0.7416, 0.4709, 0.7519], ["O", 0.3487, 0.2897, 0.9129], ["O", 0.6348, 0.8283, 0.6744], ["O", 0.6938, 0.357, 0.6151], ["O", 0.4886, 0.01, 0.964], ["Y", 0.9663, 0.3374, 0.7092], ["O", 0.8685, 0.6845, 0.9649], ["O", 0.6758, 0.3564, 0.9076], ["O", 0.8314, 0.16, 0.6155], ["Y", 0.1333, 0.7593, 0.8155], ["O", 0.1952, 0.6666, 0.7768], ["Y", 0.4294, 0.869, 0.7698], ["Y", 0.0835, 0.3825, 0.8448], ["Y", 0.847, 0.5037, 0.9392], ["O", 0.3464, 0.6745, 0.9631], ["O", 0.3054, 0.462, 0.724], ["Y", 0.1636, 0.0186, 0.7607], ["O", 0.4827, 0.4794, 0.9633], ["O", 0.356, 0.1659, 0.7361], ["O", 0.5031, 0.2835, 0.6882], ["O", 0.0163, 0.0018, 0.6159], ["O", 0.3491, 0.6823, 0.615], ["O", 0.9599, 0.0158, 0.7442], ["La", 0.7846, 0.0356, 0.8629], ["Y", 0.9355, 0.6068, 0.6372], ["O", 0.9409, 0.7207, 0.7872], ["Y", 0.9843, 0.1538, 0.6415], ["Y", 0.3606, 0.3143, 0.8159], ["O", 0.9169, 0.2086, 0.8202]]}, "definitions": "The barrier for holes is the channel's valence edge less the insulator's, and that for electrons is the insulator's conduction edge less the channel's. By our own rule, the glass's valence edge passes over one filled level for every 20 anions, which in oxides usually puts it 0.2 to 0.7 eV under the highest, and with nitrogen can put it further. Its conduction edge passes over up to as many empty levels that are spread over fewer than ten atoms.", "notes_on_the_results": {"caveats": ["Half or more of this design's stacks partly crystallised, so its mean barriers aren't those of a wholly amorphous insulator."]}, "run_times": ["r²SCAN and HSE06 on the channel's crystal (8 atoms): 8 s on 16 vCPUs (Intel Xeon).", "melt, quench and vibrations of the glass with PET-MAD, 6 runs (100 atoms): 885 to 1,551 s each on 4 vCPUs (AMD EPYC, Intel Xeon).", "r²SCAN relaxation of the glass in the DFT code, 6 runs (100 atoms): 104 to 495 s each on 16 vCPUs (AMD EPYC, Intel Xeon).", "levels of the glass in the DFT code, once with HSE06 and twice with dielectric-dependent PBE0, 6 runs (100 atoms): 211 to 516 s each on 16 vCPUs (AMD EPYC, Intel Xeon).", "melt and quench of the insulator on the channel with PET-MAD, 10 runs (270 atoms): 835 to 1,070 s each on 16 vCPUs (AMD EPYC, Intel Xeon).", "r²SCAN relaxation of the stack in the DFT code, 10 runs (366 atoms): 202 to 827 s each on 16 vCPUs (Intel Xeon)."]}